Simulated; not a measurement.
{"formula": "BiPtF7", "space_group": "P2_1/c", "property": "spin–orbit splittings at the band edges", "method": {"name": "r²SCAN with spin–orbit coupling", "program": "dft", "known_error": "In our tests on 11 semiconductors with no atom heavier than tellurium, r²SCAN's split-off energies were typically 5% under the measured ones (in Carrier and Wei, arXiv:cond-mat/0403409), while its gaps are usually too narrow, and its spin splittings have had only one test against measurement (Sakano et al., arXiv:1205.3005)."}, "notes": ["The bands, and so the gap, were made self-consistent with spin–orbit coupling, with no atom moved.", "The crystal has an inversion, which with time reversal keeps every level twofold, so no band's spins are split.", "Coordinates of k are in the reciprocal axes of the conventional cell.", "The remaining notes are on the crystal's structure and ground state.", "Without spin–orbit coupling, the gap in r²SCAN of a compound of Pb, Bi or Po can be far wider than the real one, as it is in PbTe and Bi₂Te₃.", "With spin–orbit coupling a gap in r²SCAN is usually too narrow, so it needn't be nearer the real one than the gap without."], "caution": "The crystal's structure or ground state is in some doubt; see the notes after the results.", "structure": {"cell": {"a": 9.082, "b": 5.483, "c": 12.167, "beta": 118.34}, "sites": [["Bi", "4e", 0.1864, 0.2359, 0.262], ["Pt", "4e", 0.269, 0.7417, 0.0395], ["F", "4e", 0.0247, 0.7482, 0.9482], ["F", "4e", 0.0312, 0.6039, 0.7293], ["F", "4e", 0.2542, 0.5689, 0.1733], ["F", "4e", 0.2755, 0.0415, 0.1258], ["F", "4e", 0.2686, 0.0664, 0.4591], ["F", "4e", 0.2902, 0.5791, 0.4099], ["F", "4e", 0.4899, 0.2241, 0.3661]], "relaxed_in": "r²SCAN", "starting_structure": "a guess, made by putting other elements into another crystal's structure, and relaxing or resizing it with learned potentials"}, "values": {"r²SCAN_gap_without_the_coupling_eV": 2.64, "r²SCAN_gap_with_the_coupling_eV": 2.24, "valence_top_at": "zone-boundary point k = (0.5, 0.5, −0.5)", "conduction_bottom_at": "Γ", "valence_spin_splitting_meV": 0, "valence_spin_splitting_coefficient_α_eV_Å": 0, "conduction_spin_splitting_meV": 0, "conduction_spin_splitting_coefficient_α_eV_Å": 0}, "ground_state": {"method": "r²SCAN", "program": "dft", "energy_above_hull_meV_per_atom": 0, "magnetic_order": "none"}, "notes_on_the_results": {"notes": ["Without the coupling, the conduction edge at Γ has three levels within 238 meV. With it, the second pair of levels there lies 328 meV higher than the first, and the third 413 meV higher. The closest fit to one threefold level has a split-off energy of 303 meV. That doesn't count as a value, since without the coupling another level lies only 205 meV beyond them, and may be among those pairs.", "Without the coupling, the valence edge isn't a threefold level that lies clear of the other bands, so it gets no split-off energy.", "The remaining notes are on the crystal's structure and ground state.", "The ground state's band edges weren't searched for again with spin–orbit coupling, so its gap with that may be too wide."]}, "run_times": {"this_property": ["r²SCAN+SOC single point with band energies (36 atoms, 24 k-points, with a search for the band edges over many further k-points): 37 s on 16 vCPUs (AMD EPYC)."]}}